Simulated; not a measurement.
{"material": "amorphous Ga₂Ti₂O₇ on monolayer WS₂", "family": "amorphous insulators on monolayer channels", "design": {"channel": "WS2", "host": "Ga", "guest": "Ti", "share": 0.5, "nitrogen": 0}, "what": "one periodic stack of amorphous Ga₂Ti₂O₇ and monolayer WS₂, with two interfaces", "formula": "Ga22Ti22W12H8O81S24", "method": "A stack is periodic, with one perfect trigonal prismatic sheet of 12 formula units between the two faces of a film of the insulator. The film was melted and quenched alone by the learned potential PET-MAD, with every mass set to 25 u, and four hydrogens on each face, which extra anions balance (two H₂O in an oxide). Restraints kept it within 21 Å, the anions apart, and each hydrogen on an anion near its face. That potential, with D3's dispersion, laid the sheet on the film and set the stack's height. Then r²SCAN+rVV10 relaxed its atoms for up to about eight steps at Γ, and r²SCAN at one other k-point lined up the sheet and the film's middle by the potentials at their atoms. The insulator's edges are medians over 6 cells of the glass alone, which PET-MAD quenched and r²SCAN relaxed. They are from PBE0 with 1/ε∞ of exact exchange, in one snapshot of PET-MAD's zero-point and 300 K vibrations. The sheet is cut from the 2H crystal, as r²SCAN+rVV10 relaxes that. Its edges are the free sheet's in HSE06, each moved as spin–orbit coupling moves r²SCAN's. The code is our DFT code, but for the crystal, the spin–orbit shifts and the glass's ε∞, which are VASP's.", "check_against_measurements": {"summary": "This method failed its check, against 20 barriers for holes by photoemission on MoS₂ and WS₂ of one or more layers. A change of insulator was 1.31 eV off (root mean square), where 0.5 was allowed and predicting no change gives 1.28. The values were 1.0 eV off, and the worst, one each of TiO₂ and ZnO, 2.5 eV. Three changes of channel on silica were 0.95 eV off, against 0.57. Six conduction edges by internal photoemission were from 0.4 eV too low to 1.4 eV too high. These figures are from before hydrogen was tethered to the anions in the melt. The channel's gap, which the barrier for electrons subtracts, is unchecked, as are the density, the permittivity and the bonds.", "properties": {}}, "caveats": ["The barriers rest on the dipoles of the film's faces, which the potential and the assumed amount of hydrogen set, and the standard errors leave that out. The potential feels no long-range field, and nothing keeps a film unpolarised. So a stack's barriers are for the film's middle, between faces whose own can differ by 2 eV. An insulator that is grown on a sheet may meet it quite differently, and its screening of the sheet's gap isn't included.", "A stack has a gap if r²SCAN gives it over 0.3 eV at its one k-point. The others are averaged in, and the mean is unsound if they are the majority.", "By our own rule, a cell is partly crystallised if its cations' strongest Bragg peak is over half a perfect crystal's. Glassy ones have 0.15 to 0.4 of it, and some lie between.", "The hybrid's gaps of these glasses can miss those of real films by about 2 eV either way. Silica's is 9.9 eV against a measured 8.9 (Afanas'ev and Stesmans, 2000).", "The quick quench leaves defects in some films, such as molecules of water, or silicon with under four anions."], "this_stack": {"electron_barrier_ev": 0.527, "hole_barrier_ev": 2.745, "r2scan_gap_at_one_k_point_ev": 1.615}, "mean_of_all_stacks": {"electron_barrier_ev": 0.601, "hole_barrier_ev": 2.67, "percent_with_a_gap": 100.0}, "partly_crystallised": false, "strongest_bragg_peak_of_the_cations": 0.213, "closest_pair_across_without_hydrogen": {"atoms": "S–Ga", "angstrom": 2.74}, "hydrogens_on_no_anion": 0, "oxygens_with_two_or_more_hydrogens": 2, "quench_ps": 15.0, "structure_from_learned_potential": {"lattice_angstrom": [[10.97, 0.0, 0.0], [-5.485, 9.5, 0.0], [0.0, 0.0, 23.448]], "sites_fractional": [["W", 0.166, 0.6564, 0.0598], ["S", 0.8344, 0.3217, 0.9935], ["S", 0.8321, 0.3234, 0.1261], ["W", 0.3329, 0.9908, 0.0596], ["S", 0.0003, 0.6567, 0.9925], ["S", 0.9974, 0.6549, 0.125], ["W", 0.1676, 0.1567, 0.0612], ["S", 0.8343, 0.8252, 0.9926], ["S", 0.8337, 0.8227, 0.1263], ["W", 0.3345, 0.4902, 0.0608], ["S", 0.0014, 0.1582, 0.9953], ["S", 0.9999, 0.1567, 0.1275], ["W", 0.5006, 0.8232, 0.0598], ["S", 0.1672, 0.4898, 0.9945], ["S", 0.1677, 0.4919, 0.1272], ["W", 0.5016, 0.3232, 0.0609], ["S", 0.1664, 0.9918, 0.9933], ["S", 0.1657, 0.9883, 0.1269], ["W", 0.668, 0.6565, 0.0589], ["S", 0.3353, 0.3229, 0.9957], ["S", 0.3345, 0.3242, 0.1279], ["W", 0.8332, 0.9896, 0.0604], ["S", 0.499, 0.6557, 0.993], ["S", 0.5034, 0.6574, 0.1256], ["W", 0.6657, 0.1553, 0.0602], ["S", 0.3333, 0.8231, 0.993], ["S", 0.3325, 0.8243, 0.1252], ["W", 0.8318, 0.4891, 0.0589], ["S", 0.5005, 0.1571, 0.9933], ["S", 0.4993, 0.1551, 0.1271], ["W", 0.9996, 0.8233, 0.0593], ["S", 0.6654, 0.4886, 0.9923], ["S", 0.668, 0.4914, 0.1264], ["W", 0.0009, 0.3241, 0.061], ["S", 0.6675, 0.9896, 0.9933], ["S", 0.6659, 0.9887, 0.1269], ["O", 0.9273, 0.3477, 0.3689], ["O", 0.9843, 0.9355, 0.7595], ["O", 0.0315, 0.6694, 0.7685], ["O", 0.9255, 0.5934, 0.3512], ["Ti", 0.1508, 0.9113, 0.2934], ["Ga", 0.4825, 0.9876, 0.3154], ["O", 0.7493, 0.4186, 0.7839], ["O", 0.7217, 0.919, 0.6962], ["Ga", 0.067, 0.6055, 0.7022], ["O", 0.6704, 0.1067, 0.289], ["Ga", 0.8676, 0.8727, 0.6947], ["O", 0.8164, 0.4766, 0.5786], ["Ga", 0.8207, 0.8027, 0.5577], ["Ti", 0.392, 0.3249, 0.7818], ["Ti", 0.1322, 0.4524, 0.3571], ["O", 0.0617, 0.0539, 0.3926], ["Ti", 0.8496, 0.6122, 0.7874], ["O", 0.9984, 0.2701, 0.8093], ["Ga", 0.3368, 0.2005, 0.5275], ["O", 0.445, 0.0812, 0.3714], ["O", 0.6688, 0.9535, 0.4412], ["O", 0.9665, 0.4165, 0.7035], ["Ti", 0.533, 0.2737, 0.4214], ["O", 0.2801, 0.1922, 0.7044], ["Ti", 0.7704, 0.7431, 0.305], ["Ti", 0.7385, 0.0311, 0.5121], ["O", 0.4659, 0.9092, 0.7694], ["O", 0.551, 0.4588, 0.6131], ["O", 0.157, 0.6234, 0.4145], ["O", 0.6189, 0.4761, 0.4023], ["Ga", 0.3614, 0.8636, 0.7068], ["O", 0.5381, 0.3924, 0.7173], ["O", 0.4477, 0.6537, 0.5889], ["Ga", 0.2453, 0.7208, 0.2525], ["O", 0.9934, 0.1705, 0.6991], ["O", 0.0238, 0.214, 0.5802], ["O", 0.9562, 0.8535, 0.3005], ["Ti", 0.9225, 0.2596, 0.7407], ["O", 0.8505, 0.7147, 0.8464], ["O", 0.4717, 0.3839, 0.5007], ["O", 0.5157, 0.6533, 0.6933], ["Ga", 0.3279, 0.5416, 0.7105], ["O", 0.7597, 0.5973, 0.2631], ["O", 0.6417, 0.7099, 0.3825], ["Ti", 0.4348, 0.2681, 0.6517], ["O", 0.9859, 0.035, 0.8788], ["O", 0.6977, 0.8292, 0.2655], ["O", 0.1078, 0.3929, 0.4472], ["O", 0.5078, 0.2293, 0.5757], ["O", 0.8759, 0.4083, 0.2565], ["O", 0.7858, 0.6731, 0.7265], ["O", 0.0658, 0.685, 0.6329], ["O", 0.8724, 0.2202, 0.4891], ["O", 0.9871, 0.7873, 0.5563], ["Ga", 0.6316, 0.5767, 0.6779], ["Ga", 0.7211, 0.6458, 0.4395], ["Ti", 0.6171, 0.2554, 0.7479], ["O", 0.7252, 0.1572, 0.7509], ["O", 0.3818, 0.2973, 0.3768], ["O", 0.2807, 0.2233, 0.6001], ["Ti", 0.1288, 0.8807, 0.62], ["Ti", 0.0967, 0.203, 0.8491], ["Ga", 0.8737, 0.8895, 0.8303], ["Ti", 0.0277, 0.6897, 0.4098], ["Ga", 0.649, 0.956, 0.7645], ["O", 0.8828, 0.9473, 0.5009], ["O", 0.1561, 0.3193, 0.3251], ["O", 0.0859, 0.7409, 0.2411], ["Ga", 0.7714, 0.2937, 0.3187], ["Ga", 0.4885, 0.0518, 0.5988], ["O", 0.2674, 0.4423, 0.5279], ["O", 0.4808, 0.8999, 0.6428], ["O", 0.6878, 0.6283, 0.518], ["O", 0.5204, 0.1628, 0.6731], ["O", 0.2173, 0.9135, 0.8105], ["O", 0.1565, 0.5694, 0.3008], ["O", 0.3326, 0.9174, 0.2675], ["O", 0.1514, 0.8811, 0.4656], ["O", 0.1792, 0.8547, 0.3638], ["O", 0.4953, 0.5494, 0.2953], ["O", 0.7194, 0.9019, 0.8201], ["O", 0.9055, 0.7661, 0.4278], ["Ti", 0.3193, 0.9503, 0.4279], ["Ti", 0.252, 0.578, 0.467], ["Ga", 0.0913, 0.2699, 0.5065], ["O", 0.4912, 0.828, 0.3368], ["O", 0.6779, 0.3327, 0.4825], ["O", 0.4639, 0.6626, 0.4757], ["O", 0.3869, 0.8359, 0.4448], ["Ga", 0.1977, 0.1868, 0.3466], ["Ti", 0.114, 0.2014, 0.6399], ["O", 0.3207, 0.4384, 0.7705], ["Ti", 0.526, 0.7962, 0.4156], ["Ga", 0.5053, 0.7191, 0.2742], ["O", 0.9346, 0.5416, 0.4706], ["O", 0.6111, 0.3244, 0.2807], ["Ti", 0.033, 0.9647, 0.4578], ["Ga", 0.2499, 0.5393, 0.591], ["O", 0.1626, 0.6041, 0.5401], ["Ti", 0.852, 0.3516, 0.4453], ["O", 0.16, 0.1455, 0.4947], ["O", 0.2239, 0.0946, 0.287], ["O", 0.691, 0.2744, 0.3897], ["O", 0.2063, 0.3393, 0.8995], ["Ga", 0.9264, 0.5978, 0.2725], ["Ti", 0.5906, 0.8112, 0.6352], ["Ga", 0.1808, 0.0227, 0.7511], ["O", 0.2207, 0.1674, 0.8086], ["O", 0.2188, 0.4203, 0.6512], ["O", 0.701, 0.8942, 0.5715], ["Ti", 0.4652, 0.4962, 0.3671], ["O", 0.2592, 0.6645, 0.7033], ["O", 0.3842, 0.7036, 0.2211], ["O", 0.2228, 0.9134, 0.696], ["O", 0.3368, 0.5492, 0.3895], ["O", 0.6096, 0.0593, 0.5427], ["O", 0.7511, 0.7441, 0.6317], ["O", 0.4802, 0.4106, 0.8489], ["O", 0.4734, 0.1898, 0.7914], ["Ga", 0.9929, 0.6147, 0.5537], ["Ti", 0.6469, 0.4099, 0.5498], ["Ga", 0.478, 0.5453, 0.533], ["O", 0.031, 0.9758, 0.6431], ["O", 0.3992, 0.1243, 0.4693], ["O", 0.2925, 0.9716, 0.5831], ["H", 0.5135, 0.2815, 0.2921], ["H", 0.6468, 0.4264, 0.272], ["H", 0.8349, 0.3718, 0.219], ["H", 0.717, 0.0517, 0.2845], ["H", 0.3042, 0.4005, 0.889], ["H", 0.3148, 0.9329, 0.8101], ["H", 0.5263, 0.3685, 0.8691], ["H", 0.154, 0.8129, 0.7986]]}, "structure_after_r2scan": {"lattice_angstrom": [[10.97, 0.0, 0.0], [-5.485, 9.5, 0.0], [0.0, 0.0, 23.448]], "sites_fractional": [["W", 0.1276, 0.6085, 0.0649], ["S", 0.796, 0.2752, 0.9977], ["S", 0.7938, 0.2751, 0.1308], ["W", 0.295, 0.9432, 0.0647], ["S", 0.962, 0.6098, 0.9975], ["S", 0.9589, 0.6079, 0.1308], ["W", 0.129, 0.1094, 0.0653], ["S", 0.7967, 0.7776, 0.9968], ["S", 0.794, 0.7759, 0.131], ["W", 0.2956, 0.4422, 0.0643], ["S", 0.9636, 0.1117, 0.9986], ["S", 0.9616, 0.109, 0.1322], ["W", 0.4636, 0.7752, 0.0636], ["S", 0.128, 0.4433, 0.9983], ["S", 0.1303, 0.4436, 0.1323], ["W", 0.4627, 0.2755, 0.0649], ["S", 0.1287, 0.9435, 0.9977], ["S", 0.1285, 0.943, 0.1319], ["W", 0.6292, 0.6091, 0.0632], ["S", 0.2963, 0.2743, 0.9987], ["S", 0.2964, 0.2766, 0.1321], ["W", 0.7958, 0.9434, 0.0642], ["S", 0.4612, 0.6077, 0.9963], ["S", 0.4639, 0.6082, 0.1299], ["W", 0.6278, 0.1078, 0.0642], ["S", 0.2945, 0.7755, 0.9977], ["S", 0.2973, 0.7756, 0.1298], ["W", 0.7942, 0.4421, 0.0639], ["S", 0.4615, 0.1087, 0.9975], ["S", 0.4625, 0.109, 0.1317], ["W", 0.9618, 0.7769, 0.0645], ["S", 0.6279, 0.4412, 0.9967], ["S", 0.6289, 0.4436, 0.1311], ["W", 0.9631, 0.2769, 0.0654], ["S", 0.6295, 0.9428, 0.9967], ["S", 0.6286, 0.9417, 0.1309], ["O", 0.9491, 0.377, 0.3642], ["O", 0.99, 0.9444, 0.7586], ["O", 0.0352, 0.677, 0.7712], ["O", 0.9584, 0.6312, 0.3356], ["Ti", 0.2019, 0.9392, 0.2837], ["Ga", 0.5141, 0.0038, 0.3176], ["O", 0.7506, 0.4279, 0.7844], ["O", 0.7261, 0.9287, 0.6945], ["Ga", 0.0695, 0.6134, 0.705], ["O", 0.7009, 0.1237, 0.2921], ["Ga", 0.8717, 0.8809, 0.6945], ["O", 0.8205, 0.482, 0.573], ["Ga", 0.8263, 0.8114, 0.5562], ["Ti", 0.3968, 0.3353, 0.7798], ["Ti", 0.1526, 0.4721, 0.3519], ["O", 0.0688, 0.0656, 0.3818], ["Ti", 0.853, 0.6221, 0.7887], ["O", 0.004, 0.2892, 0.8073], ["Ga", 0.3334, 0.222, 0.521], ["O", 0.4695, 0.0953, 0.3728], ["O", 0.6716, 0.9717, 0.4426], ["O", 0.9649, 0.4248, 0.7008], ["Ti", 0.5493, 0.2826, 0.4184], ["O", 0.2824, 0.2027, 0.7013], ["Ti", 0.852, 0.766, 0.3101], ["Ti", 0.7419, 0.0408, 0.5133], ["O", 0.4686, 0.9151, 0.7685], ["O", 0.562, 0.466, 0.6136], ["O", 0.1637, 0.642, 0.4082], ["O", 0.633, 0.4817, 0.3991], ["Ga", 0.365, 0.8717, 0.7058], ["O", 0.5407, 0.4006, 0.7159], ["O", 0.4508, 0.6524, 0.5919], ["Ga", 0.2964, 0.7428, 0.2456], ["O", 0.9968, 0.1791, 0.6991], ["O", 0.0268, 0.2202, 0.5807], ["O", 0.0136, 0.8925, 0.2811], ["Ti", 0.9244, 0.2691, 0.7391], ["O", 0.8545, 0.7272, 0.8466], ["O", 0.4751, 0.4046, 0.4994], ["O", 0.5239, 0.6641, 0.6946], ["Ga", 0.3348, 0.5524, 0.7098], ["O", 0.7977, 0.623, 0.2569], ["O", 0.6012, 0.6906, 0.4065], ["Ti", 0.4386, 0.2779, 0.6477], ["O", 0.9933, 0.0534, 0.8758], ["O", 0.7401, 0.8359, 0.2958], ["O", 0.0818, 0.4129, 0.4527], ["O", 0.5071, 0.2379, 0.572], ["O", 0.904, 0.4205, 0.2514], ["O", 0.7914, 0.6817, 0.7267], ["O", 0.059, 0.6965, 0.6382], ["O", 0.8736, 0.2249, 0.4897], ["O", 0.9934, 0.7985, 0.5569], ["Ga", 0.6381, 0.5856, 0.6778], ["Ga", 0.7344, 0.6507, 0.4382], ["Ti", 0.6214, 0.2672, 0.746], ["O", 0.7267, 0.1656, 0.7489], ["O", 0.3893, 0.3014, 0.3806], ["O", 0.2824, 0.2305, 0.5959], ["Ti", 0.133, 0.8936, 0.622], ["Ti", 0.1043, 0.2211, 0.8463], ["Ga", 0.8811, 0.903, 0.8301], ["Ti", 0.0397, 0.7075, 0.4012], ["Ga", 0.6525, 0.966, 0.7631], ["O", 0.8802, 0.9444, 0.4945], ["O", 0.1706, 0.332, 0.3238], ["O", 0.1342, 0.7588, 0.2343], ["Ga", 0.7933, 0.3169, 0.315], ["Ga", 0.4899, 0.061, 0.5982], ["O", 0.2613, 0.4503, 0.5246], ["O", 0.4853, 0.9072, 0.6422], ["O", 0.6963, 0.6375, 0.5167], ["O", 0.5252, 0.1743, 0.6701], ["O", 0.2239, 0.9274, 0.8116], ["O", 0.2009, 0.5914, 0.295], ["O", 0.377, 0.9407, 0.2639], ["O", 0.1356, 0.8879, 0.4556], ["O", 0.205, 0.8801, 0.3572], ["O", 0.4957, 0.5509, 0.3046], ["O", 0.7257, 0.9122, 0.8175], ["O", 0.8934, 0.7795, 0.4006], ["Ti", 0.3229, 0.9693, 0.4246], ["Ti", 0.2443, 0.5942, 0.4678], ["Ga", 0.0802, 0.2817, 0.506], ["O", 0.5072, 0.8402, 0.3432], ["O", 0.6794, 0.3366, 0.4807], ["O", 0.4413, 0.6866, 0.4864], ["O", 0.3813, 0.8535, 0.4467], ["Ga", 0.2174, 0.2004, 0.34], ["Ti", 0.1192, 0.2103, 0.6407], ["O", 0.3241, 0.4479, 0.7698], ["Ti", 0.5266, 0.8115, 0.4216], ["Ga", 0.5511, 0.7359, 0.2862], ["O", 0.9255, 0.5594, 0.4565], ["O", 0.6415, 0.3514, 0.279], ["Ti", 0.0343, 0.984, 0.4488], ["Ga", 0.2521, 0.5431, 0.5902], ["O", 0.1585, 0.6138, 0.5442], ["Ti", 0.8712, 0.3706, 0.4412], ["O", 0.1542, 0.1625, 0.4872], ["O", 0.2756, 0.1253, 0.2839], ["O", 0.7146, 0.2919, 0.3872], ["O", 0.2156, 0.353, 0.8974], ["Ga", 0.963, 0.6147, 0.2549], ["Ti", 0.5952, 0.8193, 0.635], ["Ga", 0.187, 0.0342, 0.7509], ["O", 0.2251, 0.1791, 0.8061], ["O", 0.224, 0.4274, 0.6513], ["O", 0.7071, 0.9002, 0.5706], ["Ti", 0.4667, 0.4998, 0.3757], ["O", 0.2616, 0.6722, 0.7021], ["O", 0.4577, 0.7487, 0.2274], ["O", 0.2292, 0.9257, 0.6966], ["O", 0.3232, 0.5388, 0.4002], ["O", 0.6134, 0.0683, 0.5442], ["O", 0.7569, 0.7528, 0.6312], ["O", 0.49, 0.4198, 0.8461], ["O", 0.473, 0.1944, 0.787], ["Ga", 0.9975, 0.6285, 0.5612], ["Ti", 0.6484, 0.418, 0.5466], ["Ga", 0.4808, 0.5645, 0.5286], ["O", 0.0353, 0.988, 0.6431], ["O", 0.3966, 0.1384, 0.4672], ["O", 0.2946, 0.9721, 0.5839], ["H", 0.5403, 0.3044, 0.285], ["H", 0.6789, 0.4539, 0.27], ["H", 0.8626, 0.3745, 0.2151], ["H", 0.755, 0.0754, 0.2919], ["H", 0.3166, 0.4074, 0.891], ["H", 0.3212, 0.9463, 0.8117], ["H", 0.5426, 0.3826, 0.8651], ["H", 0.1606, 0.8259, 0.802]]}, "definitions": "The barrier for holes is the channel's valence edge less the insulator's, and that for electrons is the insulator's conduction edge less the channel's. By our own rule, the glass's valence edge passes over one filled level for every 20 anions, which in oxides usually puts it 0.2 to 0.7 eV under the highest, and with nitrogen can put it further. Its conduction edge passes over up to as many empty levels that are spread over fewer than ten atoms.", "run_times": ["r²SCAN and HSE06 on the channel in our DFT code, 2 runs (3 to 12 atoms): 22 to 28 s each on 16 vCPUs (AMD EPYC, Intel Xeon).", "melt, quench and vibrations of the glass with PET-MAD, 6 runs (110 atoms): 2,395 to 4,242 s each on 4 vCPUs (AMD EPYC).", "r²SCAN relaxation of the glass in our DFT code, 6 runs (110 atoms): 220 to 949 s each on 16 vCPUs (AMD EPYC, Intel Xeon).", "levels of the glass in our DFT code, once with HSE06 and twice with dielectric-dependent PBE0, 6 runs (110 atoms): 337 to 811 s each on 16 vCPUs (AMD EPYC, Intel Xeon).", "melt and quench of the film with PET-MAD, 16 runs (133 atoms): 2,153 to 2,574 s each on 4 vCPUs (AMD EPYC).", "relaxation of the sheet on the film with PET-MAD and D3, 16 runs (169 atoms): 456 to 1,053 s each on 4 vCPUs (AMD EPYC).", "r²SCAN+rVV10 relaxation of the stack in our DFT code, 16 runs (169 atoms): 63 to 134 s each on 16 vCPUs (AMD EPYC, Intel Xeon)."]}